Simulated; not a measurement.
{"formula": "Pt7BiSb2", "space_group": "I4/mmm", "property": "plasma frequency and Fermi velocity", "method": {"name": "r²SCAN", "program": "The DFT code and BoltzTraP2 26.3.1", "known_error": "In our tests on 28 metals, its plasma frequencies missed the measured ones by 13% in the median and were mostly too high, most of all in the magnets Fe and FeSn, at 1.7 and 2.6 times the measured."}, "notes": ["BoltzTraP2 interpolated the bands from 684 irreducible k-points. The sums over the Fermi surface are at 300 K, without spin–orbit coupling. The plasma frequency is Drude's, unscreened. All electrons are taken to have one mean free path λ, which isn't calculated. Correlations that make electrons heavier are left out."], "structure": {"cell": {"a": 3.975, "c": 23.687}, "sites": [["Pt", "2a", 0, 0, 0], ["Pt", "4d", 0, 0.5, 0.25], ["Pt", "8g", 0, 0.5, 0.0956], ["Bi", "2b", 0, 0, 0.5], ["Sb", "4e", 0, 0, 0.1709]], "relaxed_in": "r²SCAN", "starting_structure": "a calculated one from the Alexandria database"}, "values": {"plasma_frequency_eV": 3.59, "rms_fermi_velocity_1e5_m_per_s": 5.85, "resistivity_times_mean_free_path_1e-16_ohm_m2": 23.7, "lowest_plasma_frequency_eV": 3.33, "highest_plasma_frequency_eV": 3.72, "resistivity_times_mean_free_path_along_best_axis_1e-16_ohm_m2": 21.9, "resistivity_times_mean_free_path_along_worst_axis_1e-16_ohm_m2": 28.3}, "ground_state": {"method": "r²SCAN", "program": "dft", "energy_above_hull_meV_per_atom": 65, "magnetic_order": "none"}, "notes_on_the_results": {"notes": ["The plasma frequency is 3.72 eV in the ab plane and 3.33 along c, with a root mean square of 3.59. On their own k-mesh, these sums have 0.27 states per eV and atom at the Fermi level.", "The resistivity times λ is 21.9 × 10⁻¹⁶ Ω m² in the ab plane and 28.3 along c, with a harmonic mean of 23.7."]}, "run_times": {"this_property": ["r²SCAN single point with band energies (10 atoms, 256 k-points, bands at 51 k-points): 13 s on 4 vCPUs (AMD EPYC).", "r²SCAN single point with band energies, 6 runs (10 atoms, 256 k-points): from 10 s (bands at 119 k-points) to 33 s (bands at 684 k-points) on 16 vCPUs, summing to 2.1 min.", "BoltzTraP2, band interpolation and Boltzmann transport, 4 runs (10 atoms, 8 bands): from 8 s (51 irreducible k-points) to 18 s (684 irreducible k-points) on 4 vCPUs (AMD EPYC), summing to 50 s.", "Together these used 38 vCPU-minutes."]}}